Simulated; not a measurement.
{"formula": "Ca5GeSi2", "space_group": "I4/mcm", "property": "electric field gradients and quadrupole couplings", "method": {"name": "r²SCAN", "program": "dft", "known_error": "In our tests on 74 crystals, 83 quadrupole couplings of various elements lay typically 10% from the measured ones, and within 25% four times in five, though small ones can be far off."}, "notes": ["The gradients are for atoms at rest. Vzz is the tensor's principal value of largest size. A coupling is the size of eQVzz/h, for the isotope's tabulated quadrupole moment Q (Stone, IAEA, INDC(NDS)-0833, 2021). A site's number counts its element's sites in the structure's order."], "caution": "Some of these results are doubtful; see the notes after them.", "structure": {"cell": {"a": 7.65, "c": 14.799}, "sites": [["Ca", "4c", 0, 0, 0], ["Ca", "16l", 0.1808, 0.6808, 0.1387], ["Ge", "4a", 0, 0, 0.25], ["Si", "8h", 0.3877, 0.8877, 0]], "relaxed_in": "r²SCAN", "starting_structure": "a calculated one from the Alexandria database"}, "values": {"sites": {"Ca1": {"Vzz_1e21_V_per_m2": 4.67, "asymmetry": 0.0, "Vzz_axis": "along c", "isotope": "43Ca", "quadrupole_coupling_size_MHz": 4.6, "highest_NQR_line_MHz": 0.987}, "Ca2": {"Vzz_1e21_V_per_m2": 1.76, "asymmetry": 0.16, "Vzz_axis": "towards a neighbouring Si", "isotope": "43Ca", "quadrupole_coupling_size_MHz": 1.73, "highest_NQR_line_MHz": 0.37}, "Ge": {"Vzz_1e21_V_per_m2": -1.45, "asymmetry": 0.0, "isotope": "73Ge", "quadrupole_coupling_size_MHz": 6.89, "highest_NQR_line_MHz": 1.15}, "Si": {"Vzz_1e21_V_per_m2": 3.09, "asymmetry": 0.42}}}, "ground_state": {"method": "r²SCAN", "program": "dft", "energy_above_hull_meV_per_atom": 0, "magnetic_order": "none"}, "notes_on_the_results": {"notes": ["At Ge and Si, a coarser mesh of k-points may change the gradient by up to a quarter, or by 0.04 × 10²¹ V/m² where it is small."]}, "run_times": {"this_property": ["r²SCAN single point with electric field gradients (16 atoms, 432 k-points): 14 s on 16 vCPUs (AMD EPYC).", "r²SCAN single point with electric field gradients (16 atoms, 200 k-points): 28 s on 4 vCPUs (AMD EPYC).", "Together these used 5.6 vCPU-minutes."]}}